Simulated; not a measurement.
{"material": "amorphous Y₀.₉La₀.₁O₀.₉₁N₀.₃₉ on monolayer MoS₂", "family": "amorphous insulators on monolayer channels", "design": {"channel": "MoS2", "host": "Y", "guest": "La", "share": 0.1, "nitrogen": 0.3}, "what": "one periodic stack of partly crystallised Y₀.₉La₀.₁O₀.₉₁N₀.₃₉ and monolayer MoS₂, with two interfaces", "formula": "La5Mo12Y43H8N20O46S24", "method": "A stack is periodic, with one perfect trigonal prismatic sheet of 12 formula units between the two faces of a film of the insulator. The film was melted and quenched alone by the learned potential PET-MAD, with every mass set to 25 u, and four hydrogens on each face, which extra anions balance (two H₂O in an oxide). Restraints kept it within 21 Å, the anions apart, and each hydrogen on an anion near its face. That potential, with D3's dispersion, laid the sheet on the film and set the stack's height. Then r²SCAN+rVV10 relaxed its atoms for up to about eight steps at Γ, and r²SCAN at one other k-point lined up the sheet and the film's middle by the potentials at their atoms. The insulator's edges are medians over 6 cells of the glass alone, which PET-MAD quenched and r²SCAN relaxed. They are from PBE0 with 1/ε∞ of exact exchange, in one snapshot of PET-MAD's zero-point and 300 K vibrations. The sheet is cut from the 2H crystal, as r²SCAN+rVV10 relaxes that. Its edges are the free sheet's in HSE06, each moved as spin–orbit coupling moves r²SCAN's. The code is our DFT code, but for the crystal, the spin–orbit shifts and the glass's ε∞, which are VASP's.", "check_against_measurements": {"summary": "This method failed its check, against 20 barriers for holes by photoemission on MoS₂ and WS₂ of one or more layers. A change of insulator was 1.31 eV off (root mean square), where 0.5 was allowed and predicting no change gives 1.28. The values were 1.0 eV off, and the worst, one each of TiO₂ and ZnO, 2.5 eV. Three changes of channel on silica were 0.95 eV off, against 0.57. Six conduction edges by internal photoemission were from 0.4 eV too low to 1.4 eV too high. These figures are from before hydrogen was tethered to the anions in the melt. The channel's gap, which the barrier for electrons subtracts, is unchecked, as are the density, the permittivity and the bonds.", "properties": {}}, "caveats": ["The barriers rest on the dipoles of the film's faces, which the potential and the assumed amount of hydrogen set, and the standard errors leave that out. The potential feels no long-range field, and nothing keeps a film unpolarised. So a stack's barriers are for the film's middle, between faces whose own can differ by 2 eV. An insulator that is grown on a sheet may meet it quite differently, and its screening of the sheet's gap isn't included.", "A stack has a gap if r²SCAN gives it over 0.3 eV at its one k-point. The others are averaged in, and the mean is unsound if they are the majority.", "By our own rule, a cell is partly crystallised if its cations' strongest Bragg peak is over half a perfect crystal's. Glassy ones have 0.15 to 0.4 of it, and some lie between.", "The hybrid's gaps of these glasses can miss those of real films by about 2 eV either way. Silica's is 9.9 eV against a measured 8.9 (Afanas'ev and Stesmans, 2000).", "The quick quench leaves defects in some films, such as molecules of water, or silicon with under four anions."], "this_stack": {"electron_barrier_ev": null, "hole_barrier_ev": null, "r2scan_gap_at_one_k_point_ev": 0.052}, "mean_of_all_stacks": {"electron_barrier_ev": null, "hole_barrier_ev": null, "percent_with_a_gap": 0.0}, "partly_crystallised": true, "strongest_bragg_peak_of_the_cations": 0.532, "closest_pair_across_without_hydrogen": {"atoms": "S–Y", "angstrom": 2.94}, "hydrogens_on_no_anion": 0, "oxygens_with_two_or_more_hydrogens": 0, "quench_ps": 13.8, "structure_from_learned_potential": {"lattice_angstrom": [[11.0, 0.0, 0.0], [-5.5, 9.526, 0.0], [0.0, 0.0, 26.207]], "sites_fractional": [["Mo", 0.1726, 0.659, 0.0586], ["S", 0.8411, 0.3269, 0.9983], ["S", 0.8415, 0.3288, 0.1165], ["Mo", 0.3398, 0.9944, 0.0596], ["S", 0.0062, 0.6622, 0.9999], ["S", 0.004, 0.657, 0.1177], ["Mo", 0.1725, 0.1589, 0.0604], ["S", 0.8425, 0.8301, 0.0008], ["S", 0.841, 0.8294, 0.1189], ["Mo", 0.3378, 0.4906, 0.0591], ["S", 0.0069, 0.1587, 0.0002], ["S", 0.0058, 0.1621, 0.119], ["Mo", 0.5079, 0.8284, 0.0584], ["S", 0.1743, 0.4932, 0.9986], ["S", 0.1726, 0.4922, 0.118], ["Mo", 0.503, 0.3241, 0.0583], ["S", 0.1723, 0.9924, 0.0015], ["S", 0.1739, 0.9925, 0.1199], ["Mo", 0.6749, 0.6615, 0.0589], ["S", 0.3357, 0.3236, 1.0], ["S", 0.3405, 0.3272, 0.119], ["Mo", 0.84, 0.9951, 0.0597], ["S", 0.5069, 0.6575, 0.0005], ["S", 0.505, 0.6604, 0.1175], ["Mo", 0.6733, 0.1604, 0.0582], ["S", 0.3391, 0.8284, 0.9999], ["S", 0.3417, 0.8278, 0.1174], ["Mo", 0.8413, 0.4934, 0.0573], ["S", 0.5046, 0.159, 0.999], ["S", 0.5078, 0.1614, 0.1184], ["Mo", 0.0071, 0.827, 0.0603], ["S", 0.6721, 0.4932, 0.9991], ["S", 0.6733, 0.49, 0.116], ["Mo", 0.0078, 0.3272, 0.0582], ["S", 0.675, 0.9938, 0.999], ["S", 0.6728, 0.9949, 0.1184], ["O", 0.5138, 0.5879, 0.4767], ["Y", 0.3304, 0.3592, 0.7112], ["Y", 0.8634, 0.6373, 0.5743], ["Y", 0.4103, 0.7753, 0.4061], ["Y", 0.4847, 0.7231, 0.5312], ["Y", 0.9815, 0.8369, 0.8465], ["O", 0.4463, 0.0799, 0.634], ["Y", 0.3798, 0.0177, 0.7182], ["O", 0.1443, 0.1934, 0.2743], ["O", 0.129, 0.4424, 0.2632], ["Y", 0.6722, 0.6482, 0.2044], ["O", 0.64, 0.0116, 0.289], ["O", 0.4484, 0.7492, 0.8958], ["O", 0.8758, 0.9502, 0.8123], ["O", 0.7617, 0.5432, 0.242], ["La", 0.9207, 0.1525, 0.2657], ["O", 0.6462, 0.4876, 0.6023], ["Y", 0.8428, 0.9912, 0.5515], ["N", 0.8234, 0.4254, 0.7114], ["Y", 0.1988, 0.836, 0.2804], ["Y", 0.6515, 0.5167, 0.882], ["O", 0.7374, 0.7542, 0.5501], ["Y", 0.0981, 0.791, 0.396], ["Y", 0.2544, 0.6327, 0.6311], ["O", 0.1709, 0.6846, 0.2172], ["La", 0.6883, 0.5639, 0.7528], ["O", 0.1598, 0.9603, 0.6805], ["N", 0.6314, 0.8465, 0.382], ["O", 0.8175, 0.282, 0.2381], ["O", 0.3181, 0.275, 0.637], ["Y", 0.6063, 0.176, 0.2648], ["O", 0.3114, 0.2621, 0.5349], ["N", 0.9382, 0.1725, 0.3542], ["N", 0.1606, 0.0507, 0.8787], ["N", 0.2274, 0.2927, 0.7931], ["O", 0.3324, 0.7584, 0.4874], ["N", 0.5622, 0.6109, 0.8196], ["N", 0.6257, 0.9796, 0.5404], ["Y", 0.3206, 0.8166, 0.8446], ["Y", 0.7691, 0.2583, 0.5321], ["O", 0.852, 0.7373, 0.6666], ["O", 0.9823, 0.268, 0.5335], ["O", 0.5587, 0.3663, 0.4364], ["O", 0.0604, 0.5656, 0.4268], ["Y", 0.5708, 0.7859, 0.3012], ["O", 0.6366, 0.2351, 0.3421], ["O", 0.9548, 0.7031, 0.7765], ["O", 0.4345, 0.3585, 0.8815], ["N", 0.0863, 0.7068, 0.8737], ["O", 0.4924, 0.5932, 0.2471], ["Y", 0.8081, 0.4589, 0.429], ["O", 0.7579, 0.2329, 0.6174], ["La", 0.0407, 0.7093, 0.6936], ["Y", 0.61, 0.3046, 0.6551], ["Y", 0.1299, 0.5344, 0.3464], ["O", 0.0464, 0.0697, 0.5963], ["O", 0.7911, 0.2465, 0.4437], ["Y", 0.9946, 0.5367, 0.8134], ["Y", 0.2604, 0.0709, 0.6023], ["Y", 0.3218, 0.413, 0.2849], ["Y", 0.4268, 0.7128, 0.748], ["O", 0.3122, 0.7895, 0.6962], ["O", 0.3685, 0.058, 0.2519], ["Y", 0.921, 0.3085, 0.675], ["O", 0.4808, 0.7527, 0.6139], ["Y", 0.1788, 0.3168, 0.5818], ["Y", 0.9391, 0.5062, 0.2325], ["Y", 0.3977, 0.4412, 0.4102], ["Y", 0.665, 0.8271, 0.85], ["N", 0.3527, 0.5643, 0.3513], ["Y", 0.6401, 0.6908, 0.6361], ["Y", 0.6963, 0.2599, 0.7715], ["N", 0.0018, 0.6131, 0.3052], ["O", 0.7621, 0.9326, 0.638], ["Y", 0.1081, 0.5845, 0.5156], ["Y", 0.9935, 0.1719, 0.7926], ["O", 0.1488, 0.4157, 0.6559], ["Y", 0.3481, 0.1983, 0.8224], ["O", 0.2265, 0.021, 0.4113], ["Y", 0.5981, 0.9941, 0.6292], ["O", 0.8993, 0.3001, 0.8063], ["Y", 0.4548, 0.1784, 0.389], ["O", 0.9666, 0.1554, 0.7118], ["N", 0.0711, 0.6509, 0.6], ["O", 0.3264, 0.9918, 0.8003], ["Y", 0.9624, 0.9814, 0.6721], ["La", 0.7534, 0.7826, 0.4428], ["O", 0.059, 0.8923, 0.3241], ["N", 0.8538, 0.6733, 0.3988], ["La", 0.3254, 0.487, 0.8534], ["Y", 0.5377, 0.3981, 0.5218], ["Y", 0.7042, 0.0853, 0.3758], ["Y", 0.1311, 0.1233, 0.3541], ["N", 0.2361, 0.6136, 0.7998], ["N", 0.7742, 0.8237, 0.2615], ["O", 0.2359, 0.963, 0.5287], ["O", 0.5288, 0.8772, 0.8022], ["O", 0.6166, 0.1017, 0.71], ["O", 0.3698, 0.2918, 0.3429], ["N", 0.4922, 0.281, 0.7375], ["Y", 0.1688, 0.0887, 0.4817], ["Y", 0.9824, 0.2207, 0.4452], ["O", 0.4944, 0.0119, 0.422], ["Y", 0.8517, 0.6891, 0.314], ["N", 0.1953, 0.2666, 0.4291], ["N", 0.5071, 0.5836, 0.7041], ["O", 0.2622, 0.5401, 0.5553], ["O", 0.7901, 0.7404, 0.8903], ["N", 0.9348, 0.0038, 0.4728], ["O", 0.5516, 0.2145, 0.5319], ["N", 0.8444, 0.4949, 0.5124], ["O", 0.7367, 0.4435, 0.8247], ["Y", 0.4433, 0.9976, 0.5036], ["N", 0.2696, 0.7841, 0.3489], ["H", 0.3204, 0.1052, 0.2385], ["H", 0.2175, 0.7119, 0.1846], ["H", 0.8805, 0.8878, 0.2576], ["H", 0.1755, 0.5276, 0.2423], ["H", 0.2061, 0.0194, 0.9058], ["H", 0.4441, 0.7518, 0.9324], ["H", 0.0759, 0.6875, 0.9119], ["H", 0.1295, 0.1083, 0.8998]]}, "structure_after_r2scan": {"lattice_angstrom": [[11.0, 0.0, 0.0], [-5.5, 9.526, 0.0], [0.0, 0.0, 26.207]], "sites_fractional": [["Mo", 0.1872, 0.6619, 0.059], ["S", 0.8553, 0.3294, 0.9981], ["S", 0.8559, 0.3319, 0.1172], ["Mo", 0.355, 0.9981, 0.0597], ["S", 0.0226, 0.6649, 0.9996], ["S", 0.019, 0.6595, 0.1184], ["Mo", 0.1879, 0.1631, 0.06], ["S", 0.8583, 0.8327, 0.9995], ["S", 0.8554, 0.8314, 0.1183], ["Mo", 0.3535, 0.494, 0.0589], ["S", 0.0221, 0.163, 0.9996], ["S", 0.0201, 0.1643, 0.1188], ["Mo", 0.524, 0.8318, 0.0581], ["S", 0.1888, 0.4969, 0.9987], ["S", 0.1876, 0.4957, 0.1184], ["Mo", 0.5176, 0.3276, 0.0581], ["S", 0.1879, 0.9962, 0.0007], ["S", 0.1883, 0.9963, 0.1197], ["Mo", 0.6903, 0.6651, 0.0576], ["S", 0.3508, 0.3272, 0.9994], ["S", 0.3547, 0.3297, 0.1191], ["Mo", 0.854, 0.9973, 0.059], ["S", 0.5217, 0.6615, 0.9992], ["S", 0.5218, 0.6638, 0.1171], ["Mo", 0.6883, 0.1637, 0.0582], ["S", 0.3534, 0.8314, 0.0002], ["S", 0.3572, 0.8306, 0.1174], ["Mo", 0.856, 0.4966, 0.0572], ["S", 0.5198, 0.1621, 0.999], ["S", 0.5229, 0.1648, 0.1186], ["Mo", 0.0218, 0.8293, 0.0598], ["S", 0.6863, 0.4955, 0.998], ["S", 0.6875, 0.4941, 0.1158], ["Mo", 0.022, 0.3309, 0.0583], ["S", 0.6893, 0.9974, 0.9985], ["S", 0.6879, 0.998, 0.1183], ["O", 0.4979, 0.6301, 0.4604], ["Y", 0.318, 0.3531, 0.7065], ["Y", 0.8573, 0.6221, 0.578], ["Y", 0.4188, 0.7637, 0.4094], ["Y", 0.4769, 0.7288, 0.5308], ["Y", 0.9667, 0.838, 0.8442], ["O", 0.4249, 0.0553, 0.6322], ["Y", 0.3686, 0.0062, 0.719], ["O", 0.147, 0.1907, 0.2744], ["O", 0.1347, 0.4425, 0.2612], ["Y", 0.6904, 0.6546, 0.2062], ["O", 0.6423, 0.0154, 0.2894], ["O", 0.4369, 0.7502, 0.8944], ["O", 0.861, 0.9521, 0.8088], ["O", 0.7781, 0.5457, 0.2401], ["La", 0.9243, 0.1535, 0.2652], ["O", 0.6375, 0.4859, 0.6017], ["Y", 0.8306, 0.9794, 0.5504], ["N", 0.8572, 0.4375, 0.7205], ["Y", 0.2087, 0.8318, 0.2896], ["Y", 0.6357, 0.517, 0.8779], ["O", 0.7126, 0.7447, 0.5456], ["Y", 0.1092, 0.8033, 0.4072], ["Y", 0.257, 0.6279, 0.6339], ["O", 0.1913, 0.6983, 0.2201], ["La", 0.67, 0.5536, 0.7502], ["O", 0.1469, 0.9601, 0.6797], ["N", 0.6414, 0.8525, 0.3795], ["O", 0.8247, 0.285, 0.2363], ["O", 0.34, 0.2688, 0.6317], ["Y", 0.6194, 0.1888, 0.2688], ["O", 0.3149, 0.2858, 0.5268], ["N", 0.9456, 0.187, 0.3541], ["N", 0.1467, 0.0537, 0.8768], ["N", 0.2184, 0.2902, 0.7889], ["O", 0.3164, 0.7585, 0.4873], ["N", 0.5441, 0.6077, 0.8179], ["N", 0.6209, 0.9839, 0.5385], ["Y", 0.3008, 0.81, 0.8432], ["Y", 0.7549, 0.2465, 0.5328], ["O", 0.8451, 0.735, 0.6615], ["O", 0.9961, 0.31, 0.5325], ["O", 0.5547, 0.3675, 0.4361], ["O", 0.0394, 0.497, 0.431], ["Y", 0.5819, 0.7893, 0.3009], ["O", 0.6549, 0.2505, 0.3457], ["O", 0.9318, 0.7026, 0.7763], ["O", 0.4203, 0.3549, 0.8813], ["N", 0.0665, 0.7031, 0.8724], ["O", 0.5062, 0.593, 0.2457], ["Y", 0.8041, 0.4482, 0.4284], ["O", 0.7419, 0.2358, 0.6182], ["La", 0.0297, 0.7042, 0.6971], ["Y", 0.5632, 0.2848, 0.6476], ["Y", 0.1255, 0.5214, 0.3496], ["O", 0.0421, 0.077, 0.5953], ["O", 0.774, 0.2304, 0.4467], ["Y", 0.9712, 0.5245, 0.8103], ["Y", 0.2409, 0.0518, 0.603], ["Y", 0.3272, 0.4169, 0.2833], ["Y", 0.4117, 0.7017, 0.749], ["O", 0.2945, 0.778, 0.6984], ["O", 0.378, 0.0696, 0.2763], ["Y", 0.9304, 0.3361, 0.6658], ["O", 0.4778, 0.7618, 0.6142], ["Y", 0.1848, 0.3198, 0.5803], ["Y", 0.9567, 0.5104, 0.2307], ["Y", 0.3989, 0.4439, 0.4076], ["Y", 0.6498, 0.8267, 0.8466], ["N", 0.3591, 0.5676, 0.3471], ["Y", 0.6303, 0.6873, 0.6338], ["Y", 0.6932, 0.2561, 0.7671], ["N", 0.0093, 0.6056, 0.3039], ["O", 0.7565, 0.9279, 0.6348], ["Y", 0.0899, 0.5475, 0.5192], ["Y", 0.9798, 0.1741, 0.7878], ["O", 0.1669, 0.4084, 0.6558], ["Y", 0.3396, 0.1976, 0.8197], ["O", 0.233, 0.0337, 0.4131], ["Y", 0.5956, 0.9961, 0.6313], ["O", 0.8828, 0.2908, 0.8134], ["Y", 0.4578, 0.1804, 0.386], ["O", 0.9492, 0.1632, 0.7068], ["N", 0.0451, 0.604, 0.6074], ["O", 0.3039, 0.9842, 0.7997], ["Y", 0.9509, 0.9836, 0.672], ["La", 0.7545, 0.7855, 0.4417], ["O", 0.0675, 0.8877, 0.3294], ["N", 0.8667, 0.6722, 0.4015], ["La", 0.3062, 0.4788, 0.8505], ["Y", 0.5439, 0.3976, 0.5213], ["Y", 0.7044, 0.0832, 0.378], ["Y", 0.1317, 0.1248, 0.3546], ["N", 0.2178, 0.6076, 0.8], ["N", 0.7889, 0.8277, 0.2629], ["O", 0.2209, 0.9629, 0.526], ["O", 0.5087, 0.8721, 0.8005], ["O", 0.5968, 0.0862, 0.7103], ["O", 0.3735, 0.2954, 0.3415], ["N", 0.4884, 0.2809, 0.7337], ["Y", 0.1661, 0.1023, 0.4809], ["Y", 0.9859, 0.2481, 0.4439], ["O", 0.4901, 0.0079, 0.4195], ["Y", 0.8664, 0.6866, 0.317], ["N", 0.1907, 0.2741, 0.4241], ["N", 0.4918, 0.5783, 0.7009], ["O", 0.2703, 0.5433, 0.5573], ["O", 0.7741, 0.7429, 0.889], ["N", 0.9333, 0.0161, 0.473], ["O", 0.5372, 0.2094, 0.5358], ["N", 0.8264, 0.485, 0.5127], ["O", 0.7143, 0.4327, 0.8226], ["Y", 0.4309, 0.9946, 0.5012], ["N", 0.2513, 0.7638, 0.3605], ["H", 0.3253, 0.118, 0.2716], ["H", 0.2495, 0.7332, 0.1902], ["H", 0.8959, 0.8922, 0.2643], ["H", 0.1878, 0.5354, 0.2452], ["H", 0.1936, 0.0219, 0.9031], ["H", 0.4308, 0.7436, 0.931], ["H", 0.0565, 0.6802, 0.9105], ["H", 0.1252, 0.1191, 0.8976]]}, "definitions": "The barrier for holes is the channel's valence edge less the insulator's, and that for electrons is the insulator's conduction edge less the channel's. By our own rule, the glass's valence edge passes over one filled level for every 20 anions, which in oxides usually puts it 0.2 to 0.7 eV under the highest, and with nitrogen can put it further. Its conduction edge passes over up to as many empty levels that are spread over fewer than ten atoms.", "notes_on_the_results": {"why_null": "Most of this design's stacks have no gap, so charge can cross their interfaces and pin the line-up. The mean barriers are left null, as are those of each stack with no gap."}, "run_times": ["r²SCAN and HSE06 on the channel in our DFT code, 2 runs (3 to 12 atoms): 8 to 30 s each on 16 vCPUs (AMD EPYC, Intel Xeon).", "melt, quench and vibrations of the glass with PET-MAD, 6 runs (99 atoms): 1,767 to 1,987 s each on 4 vCPUs (AMD EPYC).", "r²SCAN relaxation of the glass in our DFT code, 6 runs (99 atoms): 132 to 660 s each on 16 vCPUs (AMD EPYC, Intel Xeon).", "levels of the glass in our DFT code, once with HSE06 and twice with dielectric-dependent PBE0, 6 runs (99 atoms): 228 to 455 s each on 16 vCPUs (AMD EPYC).", "melt and quench of the film with PET-MAD, 16 runs (122 atoms): 691 to 2,136 s each on 4 vCPUs (AMD EPYC, Intel Xeon).", "relaxation of the sheet on the film with PET-MAD and D3, 16 runs (158 atoms): 229 to 1,014 s each on 4 vCPUs (AMD EPYC, Intel Xeon).", "r²SCAN+rVV10 relaxation of the stack in our DFT code, 16 runs (158 atoms): 66 to 253 s each on 16 vCPUs (AMD EPYC, Intel Xeon)."]}